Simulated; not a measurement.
{"formula": "SrZnIn3", "space_group": "Cmcm", "property": "optical response and colour of a metal", "method": {"name": "r²SCAN", "program": "dft", "known_error": "In our tests on 21 metals, its reflectance near 633 nm missed the measured one by 4 percentage points in the median, but by 19 to 28 in copper, TiN and AuAl₂, and in an earlier test by 38 in VN."}, "notes": ["The spectrum is that of independent particles, without local fields or spin–orbit coupling. The free electrons' damping isn't calculated, but taken as 0.1 eV. The transitions between bands are smeared by 0.1 eV, and their lifetimes, which would smooth peaks and dips, are left out.", "A reflectance is a flat surface's at normal incidence, and the colour is that of its mirror reflection in daylight. They and ε are means over polarisations. The film is free-standing and has that mean ε, and the sunlight is AM1.5G. The sphere is far smaller than the wavelength, and a value for a range is a mean over photon energy. The dip is the lowest clear local minimum from 390 to 750 nm, and its place is only rough.", "The lowest plasmon is taken as the first energy at which ε₁ rises through zero with an ε₂ under 2, or under 5 if that zero is sharp. The strongest peak of energy loss can lie far higher. Over 8 eV ε₁ often grazes zero, so the plasmon can be many eV wide, and another zero could have counted. Its energy hasn't been tested against measurement."], "values": {"unscreened_plasma_energy_of_free_electrons_eV": 4.89, "least_unscreened_plasma_energy_over_polarisations_eV": 3.1, "polarisation_of_plasmon_and_onset": "along c", "lowest_plasmon_eV": 11.07, "interband_onset_eV": null, "reflectance_percent": {"450 nm": 67, "550 nm": 57, "633 nm": 60, "650 nm": 61}, "permittivity_at_633_nm": {"ε1": -2.7, "ε2": 24}, "dip_in_reflectance": {"wavelength_nm": 540, "reflectance_percent": 57}, "interband_ε2": {"0.5 eV": 27, "0.75 eV": 23, "1 eV": 19, "1.25 eV": 24, "1.5 eV": 35, "2 eV": 23, "3 eV": 16, "5 eV": 3.7}, "plasmonic_quality_−ε1/ε2_at_633_nm": 0.11, "colour_CIELAB": {"L*": 81, "a*": 3, "b*": -6, "C*": 7}, "sunlight_absorbed_by_an_opaque_piece_percent": 38, "daylight_through_a_10_nm_film_percent": 18, "width_of_hyperbolic_range_eV": 0.06, "absorption_of_a_small_sphere_in_water_um2_per_um3": {"400 to 700 nm": 11, "700 to 1350 nm": 4.5}, "mean_interband_ε2_from_800_to_2500_nm": 24}, "structure": {"cell": {"a": 6.548, "b": 12.079, "c": 6.567}, "sites": [["Sr", "4c", 0, 0.2457, 0.25], ["Zn", "4c", 0, 0.6351, 0.25], ["In", "4c", 0, 0.8518, 0.25], ["In", "8e", 0.2617, 0, 0]], "relaxed_in": "r²SCAN", "starting_structure": "a calculated one from the Alexandria database"}, "ground_state": {"method": "r²SCAN", "program": "dft", "energy_above_hull_meV_per_atom": 0, "magnetic_order": "none"}, "notes_on_the_results": {"notes": ["The free electrons' plasma energy is 4.89 eV (5.4 along a, 3.1 along b and 5.8 along c). The plasmon is given for light polarised along c, where the crystal conducts best. That polarisation's ε₁ first rises through zero at 1.18 eV, but with an ε₂ of 16 that is too damped to count as a plasmon. The lowest zero that is sharp, or has little loss, is the plasmon at 11.07 eV.", "Up to 8 eV, the mean ε₂ of the transitions between bands has a local peak of 37 at 1.6 eV. For light polarised along c, the ε₂ of the transitions between bands is already over 1 at 0.3 eV, the lowest energy that is looked at, so no onset is given. A clear window, in which it stays under 1 just above the plasmon, is looked for only where the plasmon lies under 5 eV.", "At 633 nm, by axis, ε is −5.3 + 22i along a, 3.9 + 28i along b and −6.6 + 23i along c. Depending on the polarisation, it reflects 60% along a, 57% along b and 62% along c, a contrast of 5 points.", "Between 0.5 and 5 eV, a small sphere of it in water absorbs with its most prominent peak at 1.14 eV, where its cross-section for each volume is 5.8 μm² per μm³ and ε is −3.1 + 16i for the polarisation that absorbs most. By 5 eV that cross-section has risen further, to 111. The sphere's plasmon needs ε₁ near −3.5 and a small ε₂.", "From 0.88 eV to 0.94 eV the crystal is hyperbolic: ε₁ is negative for one polarisation and positive for another, and in both larger in size than ε₂. The loss matters least at 0.92 eV, where ε is −24 + 21i along a, 24 + 24i along b and −24 + 21i along c. Its lower end is set by the positive ε₁, and just beyond it ε is 21 + 22i along b. Its upper end is set by the positive ε₁, and just beyond it ε is 25 + 26i along b."]}, "run_times": {"this_property": ["r²SCAN single point with independent-particle optics (10 atoms, 300 k-points, 144 bands, k·p interpolation between the k-points): 2.6 min on 4 vCPUs (Intel Xeon)."]}}